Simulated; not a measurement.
{"formula": "LiLuOSe", "space_group": "P4/nmm", "property": "band gap", "method": {"name": "HSE06, without phonons or spin–orbit coupling, but for the values that name the coupling", "program": "dft", "known_error": "In our tests on 150 semiconductors to which it gave 1 to 4 eV, HSE06 missed the measured gap by 0.3 eV on average, and was up to about 1 eV too narrow in ionic ones."}, "notes": ["HSE06's band edges were sought on its k-mesh, at points where the ground state's bands lie at or near their edges, and where its own levels pointed to a narrower gap. So a place that symmetry doesn't fix is usually taken from those bands, and is only rough.", "In our tests on 16 gaps under 4 eV, HSE06 with the coupling was 0.2 eV narrower than measured on average, and it can be 1 eV narrower in an ionic crystal.", "Coordinates of k are in the reciprocal axes of the conventional cell."], "structure": {"origin_choice": 2, "cell": {"a": 3.833, "c": 8.824}, "sites": [["Li", "2a", 0.75, 0.25, 0], ["Lu", "2c", 0.25, 0.25, 0.3788], ["O", "2b", 0.75, 0.25, 0.5], ["Se", "2c", 0.25, 0.25, 0.8164]], "relaxed_in": "r²SCAN", "starting_structure": "a calculated one from the Open Quantum Materials Database"}, "values": {"band_gap_eV": 3.37, "gap_type": "indirect", "valence_top_at": "near k = (0.3, 0, 0)", "conduction_bottom_at": "Γ", "least_direct_gap_eV": 3.46, "least_direct_gap_at": "Γ", "band_gap_with_spin_orbit_eV": 3.3}, "ground_state": {"method": "r²SCAN", "program": "dft", "energy_above_hull_meV_per_atom": 53, "band_gap_eV": 3.03, "magnetic_order": "none"}, "notes_on_the_results": {"notes": ["The gap with spin–orbit coupling is HSE06's, less the 0.07 eV that the coupling takes from the gap in r²SCAN on this structure.", "In r²SCAN the coupling makes the gap direct."]}, "run_times": {"this_property": ["HSE06 single point with band energies (8 atoms, 75 k-points, bands at 6 k-points): 19 s on 16 vCPUs (Intel Xeon).", "r²SCAN+SOC single point with band energies (8 atoms, 72 k-points, with a search for the band edges over many further k-points): 13 s on 16 vCPUs (Intel Xeon).", "Together these used 8.5 vCPU-minutes.", "Of these, the runs added for a study of the band edges with spin–orbit coupling (methods run: r²SCAN+SOC) used 3.5 vCPU-minutes.", "A calculation may also rest on runs that weren't added for it."]}}